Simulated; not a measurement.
{"formula": "HfCr3Pt12", "space_group": "P4/mmm", "property": "orbital make-up of the electronic states", "method": {"name": "r²SCAN, with Löwdin's projections of the states", "program": "our DFT code", "known_error": "In our tests on 61 crystals, our DFT code and VASP agreed within 0.05 eV on a centre and 1 point on a share nine times in ten, but another choice of orbitals often changes a share by 10 to 60% of itself, and typically moves a centre by 0.1 eV, or by 0.3 for an early metal's d and 0.7 for a metal's p."}, "notes": ["Our DFT code projects the states on free atoms' orbitals, made orthogonal by Löwdin's method, and our own script averages over energy, so counts and shares are approximate.", "A shell's centre is the mean energy of the middle 80% of its filled states, over all its element's atoms, and its marks are the means around their 10% and 90% points. Its count includes its share of the bonds, so a formally empty shell has one too.", "Energies are from the Fermi level, and states are counted down to −12 eV, or −17 for Hf 5d and Cr 3d. A shell may have gaps between its marks, so its centre is a mean and needn't be a level. Weight in a distant band can pull a mark far out, and the centre too.", "Densities of states are of both spins, and are converged to about 5%, except beside narrow peaks and in dips. Those at the Fermi level are averaged over about 0.1 eV, so beside a steep edge they take in its tail.", "The rest of the states lies in shells that aren't named, such as most elements' outer s, or in no orbital, as between the atoms. Most metals' empty p shells aren't projected on, so their neighbours' counts and shares take in part of that weight.", "These states are calculated without spin–orbit coupling, which would split Hf 5d and Pt 5d.", "The remaining notes are on the crystal's structure and ground state.", "r²SCAN puts the magnetic metals Cr, Fe and Co too low in energy beside many of their compounds, so one that has been made can seem unstable, most of all where that element is among its competing phases.", "r²SCAN can give a metal moments that are too large, or that the real one lacks, and can choose the wrong order."], "caution": "The crystal's structure or ground state is in some doubt; see the notes after the results.", "values": {"filled_shells": {"Hf 5d": {"electrons_per_atom": 2.9, "centre_eV": -3.95, "lower_mark_eV": -6.6, "upper_mark_eV": -1.0}, "Cr 3d": {"electrons_per_atom": 4.9, "centre_eV": -2.04, "lower_mark_eV": -5.2, "upper_mark_eV": -0.3}, "Pt 5d": {"electrons_per_atom": 8.9, "centre_eV": -3.64, "lower_mark_eV": -6.0, "upper_mark_eV": -1.1}}, "states_at_the_fermi_level_per_eV_per_atom": 1.16, "mean_states_per_eV_per_atom_in_ranges_from_the_fermi_level": {"−1.5 to 0 eV": 0.98, "−0.3 to 0 eV": 1.12, "0 to 0.3 eV": 0.88, "0 to 1.5 eV": 0.38}, "shares_at_the_fermi_level_percent": {"Pt 5d": 67, "Cr 3d": 27, "Hf 5d": 1, "the rest": 5}, "states_at_the_fermi_level_per_eV_per_atom_of_its_element": {"Hf 5d": 0.18, "Cr 3d": 1.69, "Pt 5d": 1.03}}, "structure": {"cell": {"a": 3.929, "c": 15.703}, "sites": [["Hf", "1a", 0, 0, 0], ["Cr", "1b", 0, 0, 0.5], ["Cr", "2g", 0, 0, 0.2565], ["Pt", "1c", 0.5, 0.5, 0], ["Pt", "1d", 0.5, 0.5, 0.5], ["Pt", "2h", 0.5, 0.5, 0.253], ["Pt", "4i", 0, 0.5, 0.1286], ["Pt", "4i", 0, 0.5, 0.3775]], "relaxed_in": "r²SCAN", "starting_structure": "a guess, made by putting other elements into another crystal's structure, and relaxing or resizing it with learned potentials"}, "ground_state": {"method": "r²SCAN", "program": "our DFT code", "energy_above_hull_meV_per_atom": 4, "magnetic_order": "ferromagnetic", "kind_of_order_is_decided_in_this_method": false}, "notes_on_the_results": {"notes": ["Within 1.5 eV of the Fermi level the density of states, per eV and atom and averaged over about 0.1 eV, is highest (1.17) at −0.05 eV. Within 1.5 eV of the Fermi level it is lowest (0.15) at +1.20 eV.", "The remaining notes are on the crystal's structure and ground state.", "The magnetic order is undecided, since the lowest states are too close to rank with confidence."]}, "run_times": {"this_property": ["Our DFT code, r²SCAN single point with density of states (16 atoms, 243 k-points, 1,445-point k-mesh for the density of states, spin-polarised): 2.8 min on 16 vCPUs (Intel Xeon)."]}}